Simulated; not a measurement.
{"formula": "AlSiCN", "space_group": "P3m1", "property": "piezoelectric response", "method": {"name": "r²SCAN, from the Berry phases and stresses of strained cells, the Born charges and the vibrations at Γ, at 0 K", "program": "dft", "known_error": "In our tests of r²SCAN on three crystals like wurtzite, d₃₃ was 2 to 20% from the measured one, and a soft crystal's coefficients, or those whose electrons' and atoms' parts largely cancel, can be much further off."}, "notes": ["The coefficients are the independent ones of one domain, in Voigt's notation, with x along a and y in the plane of a and b. e is for a held strain, and d for a free crystal.", "The remaining notes are on the crystal's structure and ground state.", "The gap in r²SCAN is typically 20 to 30% too narrow, by our tests."], "values": {"largest_longitudinal_e_C_per_m2": 1.01, "largest_longitudinal_d_pC_per_N": 2.6, "largest_shear_d_pC_per_N": 3.5, "size_of_hydrostatic_d_pC_per_N": 0.5, "largest_longitudinal_g_mV_m_per_N": 27.2, "largest_thickness_coupling_k2_percent": 2.4, "largest_shear_thickness_coupling_k2_percent": 2.4, "largest_clamped_film_e31f_C_per_m2": 0.6, "largest_harvesting_figure_GPa": 4.4, "e_C_per_m2": {"e15": 0.29, "e22": 0.17, "e31": 0.41, "e33": -1.01}, "d_pC_per_N": {"d15": 2.2, "d22": 0.4, "d31": 1.1, "d33": -2.6}, "elastic_constants_GPa": {"C11": 469, "C12": 120, "C13": 80.5, "C33": 458, "C44": 127, "C14": -7.1}}, "structure": {"cell": {"a": 3.091, "c": 5.022}, "sites": [["Al", "1a", 0, 0, 0], ["Si", "1b", "1/3", "2/3", 0.4894], ["C", "1a", 0, 0, 0.6011], ["N", "1b", "1/3", "2/3", 0.1293]], "relaxed_in": "r²SCAN", "starting_structure": "a calculated one from the Materials Project"}, "ground_state": {"method": "r²SCAN", "program": "dft", "energy_above_hull_meV_per_atom": 38, "magnetic_order": "none"}, "notes_on_the_results": {"notes": ["The longitudinal e is largest in size along c, at −1.01 C/m². Of that, +0.60 comes from the electrons with the atoms held, and −1.61 from the atoms' shifts, to which the vibration at 703 cm⁻¹ (41% Si, 40% N and 19% C, by kinetic energy) gives −1.34.", "A plate's most nearly longitudinal thickness vibration has a coupling k² of up to 2.4%, with the plate's normal along c. Along it, the static permittivity with the cell held is 10.3, and the stiffness against stretching is 458 GPa. A shear thickness vibration's k² is up to 2.4%, with the normal along (x, y, z) = (0.00, 0.58, 0.81). Its motion is along (x, y, z) = (0.00, 0.85, −0.53), with an e of 0.63 C/m² in size and a stiffness at zero field of 186 GPa. The static permittivity along that normal is 9.9.", "In a film that its substrate holds in the plane, the transverse coefficient e₃₁,f, which is the charge on its faces for a stretch in the plane, is up to 0.60 C/m² in size, with the film's normal along (x, y, z) = (0.00, −0.87, 0.49). With that normal, e₃₁,f is −0.60 C/m² for a stretch along (x, y, z) = (0.00, 0.49, 0.87), against +0.31 for one across that. Of the −0.60, +0.58 comes from the electrons with the atoms held, and −1.18 from the atoms' shifts. The harvesting figure e₃₁,f²/ε is up to 4.4 GPa, with the normal along (x, y, z) = (0.00, −0.87, 0.48), where the film's relative permittivity is 9.3.", "In size, the largest longitudinal d is 2.6 pC/N, along c. The largest voltage coefficient g of a plate with electrodes on its faces, which is d over the free crystal's permittivity, both along its normal, is 27.2 mV m/N, along c. The largest shear coefficient of any cut is 3.5 pC/N in size, with the field along (x, y, z) = (0.00, 0.54, 0.84), and the shear in a plane that contains the field. The hydrostatic coefficient, which is the polarisation that an equal pressure on all sides gives, is 0.5 pC/N in size. For a field along the polar axis, in whichever sense gives the larger result, the least of the three principal strain coefficients is −1.1 pC/N."]}, "run_times": {"this_property": ["r²SCAN DFPT Γ-point phonons, permittivity and Born charges with their ground state (4 atoms, 243 k-points, further k-points of its own for the field's response): 14 s on 4 vCPUs (AMD EPYC).", "r²SCAN single point with Berry-phase polarisation, 5 runs (4 atoms, 320 k-points): 4 to 7 s each on 4 vCPUs (AMD EPYC), summing to 28 s.", "Together these used 2.8 vCPU-minutes."]}}